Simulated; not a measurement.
{"film": "amorphous In₂O₃", "defect": "one added H", "method": "Plane-wave PAW DFT in VASP 6.6.1, with the potentials In_d, Ga_d_GW, Zn, O and H, at 450 eV, in a periodic amorphous cell of about 72 metal atoms, made self-consistent at the one k-point (¼, ¼, ¼). Each run begins with a rough one in PBEsol, which in a charged cell gives a BRMIX warning, as it starts from neutral atoms. Every run is a single point at a structure that r²SCAN relaxed in our DFT code, in a cell that a learned potential had quenched. A defect's structure is a minimum from a search about one site. It needn't be the lowest there, nor its charge the stable one. The cell has one defect for about 100 O, and a uniform background cancels any charge. Its O are matched to the perfect film's by the least movement, which also names any vacant site, and a distance from the defect is from the nearest of that site and its H. r²SCAN and LAK are meta-GGAs, and HSE06 is a screened hybrid. A quadrupole coupling, as NMR sees it, is C_Q = eQV_zz/h, where V_zz is the largest principal value in size of the electric field gradient at the nucleus, with the atoms at rest and no spin. η is that tensor's asymmetry, from 0 to 1, and near 1 the sign of C_Q means little. Q is 2.85783 for ²H, −25.58 for ¹⁷O, 772 for ¹¹⁵In, 107 for ⁷¹Ga and 122 for ⁶⁷Zn, in mb (Pyykkö, Mol. Phys. 116, 1328, 2018), the last good to 8%. The cores are frozen, so their polarisation is left out. The atoms described are any H, any hydroxyl's O, the nearest metal to any H on metal and, where electrons are trapped, the nearby metal or pair of metals whose spheres gain most s electrons in r²SCAN. Beside an H, those must also match the metals that hold the electrons in our DFT code. If that leaves no O or no metal, the most changed one is added, which is that within 4 Å whose 1s level the defect moves most, up or down. In, Ga and Zn count as bonded to O within 2.65, 2.35 and 2.5 Å, and to H within 2.45, 2.2 and 2.25, and H to O within 1.3.", "film's_making": "The film is modelled by 7 cubic, periodic and stoichiometric cells of 180 atoms, with no surface and no hydrogen of their own. A learned potential cooled each from a melt, at 30 K/ps from 1,900 to 700 K, at no pressure. Most compositions were cooled more slowly, but those like this one then tend to crystallise. 5 more of this film's cells were dropped for beginning to crystallise. r²SCAN relaxed the cells to zero pressure, though a cube keeps a shear stress of about 1 GPa, and aged them: it put a vacancy (neutral, and +2) or a proton at each O, or a hydride beside each metal atom, relaxed, undid that and relaxed again, and kept any form that was over 0.04 eV lower with no O–O or metal–metal bond. A wider search can still find lower ones. A sputtered or ALD film isn't made so, and its structure may differ.", "known_errors": "Against PySCF's r²SCAN with all electrons in 11 small molecules, the gradients at In, Ga and Zn were on average 10 to 12% too small with the usual potentials, and 2 to 4% with semicore ones, which free the next s and p shells. With either they were about 4% too small at O, and 3% too large at H. In four cells of amorphous InGaZnO₄, semicore potentials raised In's by 10%, Ga's by 9% and Zn's by 4%. No value here is corrected for that. In five defects' cells with the usual potentials, a cutoff of 600 eV or four k-points moved an element's in r²SCAN by under 1% on average. No larger cell was tried, and no second code has repeated a film.", "lab_check": "Against seven measured couplings of Zn, Ga and O in crystalline oxides and hydroxides, r²SCAN's median miss was 20%, which misses our bar of 15%, LAK's 20% and HSE06's 18%. r²SCAN's were 20 to 26% too small at three Ga, 43% at the one Zn, and up to 17% too large at three O. With semicore potentials, which we tried afterwards, its median miss was 18%. We found none at In or H, or in a film.", "series": "Quadrupole couplings: added H atoms in amorphous In₂O₃", "cell": {"name": "cell 4, site 116", "atoms_with_no_defect": "In72 O108", "side_Å": 13.44, "film's_density_g/cm³": 6.77}, "charge": "+1", "hydrogen_is": "a hydroxyl", "atoms_within_4_Å_of_the_defect_or_described_below,_by_their_numbers_in_this_cell,_xyz_in_Å": "H 180: 0.00 0.00 0.00; O 133: -0.70 -0.49 -0.46; O 114: 1.47 1.79 0.25; O 172: 2.07 -1.40 -0.40; O 77: 0.85 -0.31 2.50; In 14: 0.52 -2.01 -1.75; In 41: 2.41 0.16 1.26; In 39: -1.87 -1.88 0.70; O 93: -1.77 1.46 1.50; In 12: -2.52 0.87 -0.97; In 56: -0.27 2.78 0.77; O 72: -1.33 2.51 -1.05; O 158: -0.40 -0.75 -3.20; In 49: -0.77 0.68 3.21; O 100: -0.54 -3.34 -0.37; O 97: -3.37 -0.89 -0.34; O 116: -1.57 -1.48 2.76; O 106: 1.49 1.81 -2.88; In 4: 2.83 2.38 -1.22; In 38: -0.36 2.71 -2.80; In 51: 0.44 -2.25 3.27", "nuclei": [{"nucleus": "²H of atom 180", "is": "a hydroxyl's H", "neighbours_(and_how_many_O_each_metal_has)": "nearest O at 0.967 and 2.33 Å; its O has In at 2.16 Å (5 O), In at 2.33 Å (5 O), In at 2.34 Å (6 O)", "C_Q_MHz": {"r²SCAN": 0.298, "LAK": 0.299, "HSE06": 0.299}, "η": {"r²SCAN": 0.03, "LAK": 0.03, "HSE06": 0.03}}, {"nucleus": "¹⁷O of atom 133", "is": "a hydroxyl's O", "neighbours_(and_how_many_O_each_metal_has)": "In at 2.16 Å (5 O), In at 2.33 Å (5 O), In at 2.34 Å (6 O); H at 0.967 Å", "from_the_defect_Å": 0.97, "in_the_perfect_film": "In at 2.06 Å (5 O), In at 2.15 Å (6 O), In at 2.17 Å (5 O)", "moved_from_there_Å": 0.06, "in_the_perfect_film_in_r²SCAN": {"C_Q_MHz": 3.65, "η": 0.18}, "C_Q_MHz": {"r²SCAN": -6.33, "LAK": -6.63, "HSE06": -6.32}, "η": {"r²SCAN": 0.12, "LAK": 0.13, "HSE06": 0.12}}, {"nucleus": "¹¹⁵In of atom 39", "is": "the most changed metal within 4 Å", "neighbours": "O at 2.08, 2.11, 2.14, 2.16 and 2.24 Å; nearest metal In at 3.27 Å", "from_the_defect_Å": 2.74, "in_the_perfect_film": "O at 2.06, 2.11, 2.15, 2.15 and 2.31 Å; nearest metal In at 3.11 Å", "moved_from_there_Å": 0.04, "in_the_perfect_film_in_r²SCAN": {"C_Q_MHz": -176, "η": 0.83}, "C_Q_MHz": {"r²SCAN": 81, "LAK": 80, "HSE06": 84}, "η": {"r²SCAN": 0.55, "LAK": 0.61, "HSE06": 0.63}}], "other_atoms_within_4_Å": {"columns": "the atom (and its neighbours), its distance from the defect in Å, C_Q in MHz in the perfect film in r²SCAN, the same here in r²SCAN, LAK and HSE06, and η here in r²SCAN", "rows": ["O 114 (In3) 2.33 5.30 5.12 4.68 5.43 0.55", "O 172 (In4) 2.53 2.00 2.16 2.04 2.24 0.67", "O 77 (In3) 2.65 4.99 4.96 4.51 5.30 0.47", "In 14 (6 O) 2.72 123 -136 -135 -144 0.43", "In 41 (6 O) 2.72 167 -164 -165 -173 0.98", "O 93 (In3) 2.75 2.49 2.39 2.27 2.49 0.57", "In 12 (5 O) 2.84 -325 -364 -362 -384 0.23", "In 56 (5 O) 2.90 -92 -88 -87 -94 0.32", "O 72 (In3) 3.03 4.07 4.53 4.14 4.77 0.12", "O 158 (In3) 3.31 4.84 5.15 4.77 5.44 0.21", "In 49 (6 O) 3.37 -268 -277 -277 -292 0.67", "O 100 (In4) 3.40 -1.70 2.01 1.93 2.11 0.45", "O 97 (In3) 3.50 2.95 3.39 3.08 3.65 0.77", "O 116 (In4) 3.50 3.42 3.72 3.50 3.90 0.86", "O 106 (In3) 3.71 4.69 4.68 4.28 5.00 0.07", "In 4 (5 O) 3.89 124 135 133 141 0.30", "In 38 (4 O) 3.92 101 96 96 102 0.59", "In 51 (5 O) 3.99 -69 -74 -72 -76 0.89"]}, "run_times": ["r²SCAN ground state, with core levels and field gradients, in VASP, 2 runs (180 to 181 atoms): 574 to 721 s each on 16 vCPUs (AMD EPYC).", "LAK ground state, with core levels and field gradients, in VASP (181 atoms): 839 s on 16 vCPUs (AMD EPYC).", "HSE06 ground state, with core levels and field gradients, in VASP (181 atoms): 2,806 s on 16 vCPUs (AMD EPYC)."]}